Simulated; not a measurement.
{"fragment": "Ru(CH3C(O)CHC(CH2)O)", "formula": "RuC5H6O2", "face": "RuAl(110)", "about": "Part of a network of reactions for the thermal atomic layer deposition of RuAl on itself. The slab was cut from the crystal at rev-vdW-DF2's lattice (a = 2.993 Å), and is 6.3 Å thick, with its lowest 50% of atoms held and Al and Ru outermost. In rev-vdW-DF2 its surface energy is 42% above that of the lowest face that was tried, (100), at chemical potentials midway between those of the film's equilibria with its two neighbouring solids. In rev-vdW-DF2's tests of this slab with Cl, CO and an adatom, a finer k-mesh than the energies' moved an energy of adsorption by up to 0.007 eV (0.4%), a wider cell (where the site was the same) by 0.01 eV (0.6%), and more held layers by 0.05 eV (2.7%), where the percentages are of those energies' mean size. The clean slab has no moment in rev-vdW-DF2, but r²SCAN+rVV10 has a magnetic state that is 1 meV an atom lower, which isn't used.", "method": "Plane-wave PAW DFT. rev-vdW-DF2 made the structures and vibrations, from starts that learned potentials proposed, and r²SCAN+rVV10, optB88-vdW and RPBE are single points on those structures. optB88-vdW is close kin to rev-vdW-DF2, so their agreement shows little, and RPBE has no dispersion, so it binds large fragments too weakly. A star marks what is adsorbed. Each fragment is alone in its cell on a clean face, where a film that grows is crowded and rough. Energies are electronic, with no zero-point energy unless they say so. The slab is Al32Ru32, with its lowest 32 atoms held, in a cell of 1.01 nm² by 25 Å, with a dipole correction. Its k-mesh is 2×2 shifted for structures and 3×3 for energies, which are extrapolated from a Gaussian smearing of 0.2 eV. Each energy had a search for lower electronic states. rev-vdW-DF2's also tested for a magnet, and the other methods have spin only where it found one. Free molecules and solids were relaxed in rev-vdW-DF2 too, in cells and meshes of their own, and each method has one cutoff for them and the slab. Atoms count as bonded within 1.22 times the sum of their covalent radii plus 0.1 Å, and hollows of different stacking aren't told apart. Wavenumbers are with the slab held still, so by the reduced mass the stretch of a bond to one of its atoms is too low, by up to about half where that atom is much the lighter.", "search": "The learned potential PET-MAD relaxed 112 starts, which were made by docking it at random sites. It then tried 96 changes to the lowest. Another learned potential relaxed 144 more starts. DFT relaxed 5 of the proposed structures.", "known_errors": ["Against 9 binding energies of H, O and small molecules on Ru, Rh and Ir, derived from measurements, the mean absolute error was 0.33 eV (29% of the mean size) in rev-vdW-DF2, 0.49 (43%) in r²SCAN+rVV10, 0.33 (29%) in optB88-vdW and 0.29 (25%) in RPBE. In rev-vdW-DF2, all of them were too strong. RPBE's error is mostly that of NH₃ and two alkanes, which it binds too weakly or not at all. In rev-vdW-DF2, 7 differences between them of over 0.2 eV (0.61 on average) were 25% off, and 100% had the right sign. So rev-vdW-DF2 missed our pass mark (0.2 eV and 25%, with differences under 50% off and 85% right in sign). Trends between faces are barely tested. No measured case had a halogen, a precursor or a large ligand, or was on Mo or a compound.", "In all 26 whole reactions that were checked against tabulated enthalpies (of metal halides, carbonyls and RuO₄), all four methods put the way from the gaseous precursor to the film too far uphill, by a mean 1.6 to 1.9 eV a molecule (47% to 57% of the mean size). Their spread doesn't show this error, and how it's shared among the steps is unknown.", "A random 75 early fragments were searched again, about three times as hard and from another seed. In rev-vdW-DF2 that found a state over 0.1 eV lower (3% of a mean formation energy) in 6 of them, by at most 0.8 eV. The larger ones among them had had about 50 to 65 starts on PET-MAD, where later ones have 112."], "first_starts_that_became_something_else_on_PET-MAD": {"Ru(CH3C(O)CC(CH2)O)* + H*": 4, "RuH(CH3C(O)CC(CH2)O)*": 4, "Ru* + CH3C(O)CHC(CH2)O*": 2, "RuO(CH3C(O)CHCCH2)*": 1, "others": 2}, "formation_energy_eV": {"reaction": "Ru(solid) + 5 CH4(g) + 2 H2O(g) → Ru(CH3C(O)CHC(CH2)O)* + 9 H2(g)", "rev-vdW-DF2": 5.09, "r²SCAN+rVV10": 5.58, "optB88-vdW": 5.01, "RPBE": 7.49, "range": "2.48 eV, 43% of their mean size (0.57 eV without RPBE)", "signs": "agree"}, "in_rev-vdW-DF2": {"bonded": "Ru to 1 Al and 2 Ru; C to 2 Ru; C to 1 Ru (×3); O to 1 Al and 1 Ru", "bonds_to_the_slab_Å": {"Ru1–Ru(s)": [2.31, 2.46], "Ru1–Al(s)": [2.43], "C2–Ru(s)": [2.24, 2.36], "C5–Ru(s)": [2.17], "C7–Ru(s)": [2.19], "C9–Ru(s)": [2.2], "O14–Al(s)": [1.91], "O14–Ru(s)": [2.24]}, "own_bonds_Å": {"C2–C5": 1.47, "Ru1–O6": 1.97, "C5–O6": 1.35, "C5–C7": 1.47, "C7–C9": 1.47, "C9–C10": 1.5, "C9–O14": 1.36}, "bader_charge_e": -1.61, "bader_charges_e": {"Ru1": -0.14, "C2": -0.24, "C5": 0.53, "O6": -1.05, "C7": -0.11, "C9": 0.47, "C10": 0.03, "O14": -1.24}, "work_function_eV": {"clean": 4.91, "with_it": 4.35}, "d_band_centre_of_the_bonded_atoms_when_clean_eV": -0.83, "largest_move_of_a_slab_atom_Å": 0.31, "wavenumbers_cm-1": "112 116 126 143 175 212 226 226 247 294 300 324 368 413 434 501 524 571 624 734 792 854 873 953 994 1001 1014 1124 1166 1242 1253 1323 1347 1369 1418 1419 2578 2906 2993 3003 3010 3032", "poses_and_their_eV_above_it_on_the_structures_mesh": [["Ru to 1 Al and 2 Ru; C to 2 Ru; C to 1 Ru (×3); O to 1 Al and 1 Ru", 0.0], ["Ru to 2 Al and 2 Ru; C to 2 Ru; H to 1 Ru; C to 1 Ru; O to 1 Al", 0.05], ["Ru to 2 Al and 2 Ru; C to 1 Ru (×2); C to 1 Al; O to 1 Al", 0.19], ["Ru to 2 Al and 2 Ru; C to 1 Ru (×3); O to 1 Al", 0.19], ["Ru to 1 Al and 2 Ru; C to 2 Ru; H to 1 Ru; C to 1 Al and 1 Ru; O to 1 Al; C to 1 Ru; C to 1 Al; O to 1 Al and 1 Ru", 0.19]], "structure_Å": "Ru1 0.00 0.00 1.69; C2 -3.19 1.91 1.94; H3 -3.33 0.79 2.04; H4 -3.98 2.46 2.47; C5 -1.83 2.37 2.22; O6 -0.82 1.55 2.59; C7 -1.77 3.83 2.23; H8 -2.62 4.32 2.72; C9 -0.59 4.69 2.14; C10 -0.34 5.70 3.22; H11 -0.03 5.17 4.15; H12 -1.24 6.28 3.44; H13 0.47 6.39 2.93; O14 0.53 4.18 1.55; Al(s) -1.44 0.69 -0.14; Ru(s) -0.49 -1.77 0.06; Ru(s) 1.34 0.68 -0.06; Ru(s) -2.35 3.10 0.25; Ru(s) -3.97 0.72 0.06; Ru(s) -0.55 5.50 0.09; Al(s) 0.37 3.05 0.01"}, "run_times": ["a search for a fragment's poses with the learned potential PET-MAD (78 atoms): 498 s on 16 vCPUs (Intel Xeon).", "relaxations with a learned potential, and not DFT (78 atoms): 26 s on one shared H100.", "rev-vdW-DF2 relaxation of a slab, 6 runs (64 to 78 atoms): 22 to 438 s each on 16 vCPUs (AMD EPYC, Intel Xeon).", "rev-vdW-DF2 single point on a slab, with a search for lower electronic states, 4 runs (64 to 78 atoms): 15 to 615 s each on 16 vCPUs (AMD EPYC, Intel Xeon).", "r²SCAN+rVV10 single point on a slab, with a search for lower electronic states, 2 runs (64 to 78 atoms): 202 to 476 s each on 16 vCPUs (Intel Xeon).", "optB88-vdW single point on a slab, with a search for lower electronic states, 2 runs (64 to 78 atoms): 29 to 48 s each on 16 vCPUs (AMD EPYC, Intel Xeon).", "RPBE single point on a slab, with a search for lower electronic states, 2 runs (64 to 78 atoms): 24 to 56 s each on 16 vCPUs (AMD EPYC, Intel Xeon).", "rev-vdW-DF2 force constants of an adsorbate by finite differences in the DFT code, 3 runs (78 atoms): 336 to 408 s each on 16 vCPUs (AMD EPYC)."]}